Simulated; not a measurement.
{"formula": "Sr8IrIn2", "space_group": "C2/m", "property": "Bader charges", "method": {"name": "r²SCAN, with Bader's analysis of the density", "program": "our DFT code", "known_error": "In our tests on over 100 crystals, our DFT code's and VASP's mean charges of an element differed by 0.01 e in the median, and by about 0.3 e at most, in perchlorates, where our DFT code's match a calculation with all the electrons."}, "notes": ["Sites are numbered by element in the order of the structure's list, and are given only where an element's atoms differ by 0.05 e or more.", "A Bader charge is not an oxidation state: in a salt it's usually smaller, and in an alloy it also counts how the atoms share the space.", "Our own script averages the atoms' charges, and gives any maximum of the density on a bond between two like atoms of a non-metal or metalloid to those atoms.", "Electrons between the atoms, as in an electride, count as an atom's unless the density has a maximum there.", "The values leave out spin–orbit coupling."], "values": {"mean_charges_e": {"Sr": 1.09, "Ir": -3.29, "In": -2.7}, "charges_of_unlike_sites_e": {"Sr1": 1.0, "Sr2": 1.13, "Sr3": 1.12, "Sr4": 1.1}, "mean_basin_volumes_Å3": {"Sr": 26.8, "Ir": 63.4, "In": 70.1}}, "structure": {"cell": {"a": 19.942, "b": 5.795, "c": 7.626, "beta": 108.41}, "sites": [["Sr", "4i", 0.0925, 0, 0.4053], ["Sr", "4i", 0.1459, 0, 0.9477], ["Sr", "4i", 0.2878, 0, 0.71], ["Sr", "4i", 0.4772, 0, 0.2026], ["Ir", "2a", 0, 0, 0], ["In", "4i", 0.3192, 0, 0.2919]], "relaxed_in": "r²SCAN", "starting_structure": "a calculated one from the Alexandria database"}, "ground_state": {"method": "r²SCAN", "program": "our DFT code", "energy_above_hull_meV_per_atom": 67, "magnetic_order": "none"}, "run_times": {"this_property": ["Our DFT code, r²SCAN single point with Bader charges (11 atoms, 243 k-points): 21 s on 16 vCPUs (AMD EPYC)."]}}